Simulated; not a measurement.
{"formula": "Sr2Cu(BO3)2", "space_group": "P2_1/c", "property": "infrared spectrum", "method": {"name": "r²SCAN, from the harmonic vibrations at Γ and the Born charges, with those charges from Berry phases, and with the electronic permittivity in HSE06", "program": "dft", "known_error": "In our tests of r²SCAN on 200 measured infrared and Raman lines of 41 crystals, half of the frequencies were within 1.6% and nine in ten within 7%, soft ones worst, but no intensity was compared with a measurement; none of those tests was on a magnet."}, "notes": ["In our tests HSE06's electronic permittivity was 5% below the measured one in MnO, and 7 to 25% below PBEsol+U's in four oxides.", "By symmetry, the optical modes are 15Ag + 15Bg, seen in Raman spectra alone; and 17Au + 16Bu, seen in infrared spectra alone.", "Only a few kinds of bond are examined in naming a mode's motion, so it may also stretch others.", "The lines are at their harmonic, transverse frequencies. Stability away from Γ wasn't calculated. Intensities are areas, averaged over directions and for a mole of the formula as it's written. A relative one has the largest as 100, and is null where symmetry forbids the line. Brackets give the direction of the field that is absorbed. Only the main shares of the kinetic energy are given.", "The remaining notes are on the crystal's structure and ground state.", "r²SCAN can choose the wrong magnetic order, or give one to a crystal that really has none."], "caution": "Some of these results are doubtful; see the notes after them.", "values": {"infrared_active_lines": 33, "strongest_line_cm-1": 1177, "its_intensity_km_per_mol": 2251, "total_intensity_km_per_mol": 7269, "highest_polar_longitudinal_frequency_cm-1": 1395, "lines": [{"frequency_cm-1": 77, "symmetry": "Ag", "relative_intensity": null, "raman_active": true, "kinetic_energy": "Sr 46%, O 45%"}, {"frequency_cm-1": 95, "symmetry": "Au (∥ b)", "relative_intensity": 0, "raman_active": false, "kinetic_energy": "Sr 76%, O 18%"}, {"frequency_cm-1": 104, "symmetry": "Au (∥ b)", "relative_intensity": 0, "raman_active": false, "kinetic_energy": "Sr 58%, Cu 21%, O 21%"}, {"frequency_cm-1": 120, "symmetry": "Bg", "relative_intensity": null, "raman_active": true, "kinetic_energy": "Sr 75%, O 20%"}, {"frequency_cm-1": 122, "symmetry": "Ag", "relative_intensity": null, "raman_active": true, "kinetic_energy": "Sr 95%"}, {"frequency_cm-1": 133, "symmetry": "Bg", "relative_intensity": null, "raman_active": true, "kinetic_energy": "Sr 87%"}, {"frequency_cm-1": 136, "symmetry": "Bu (⊥ b)", "relative_intensity": 0, "raman_active": false, "kinetic_energy": "Sr 44%, O 36%, Cu 19%"}, {"frequency_cm-1": 144, "symmetry": "Bu (⊥ b)", "relative_intensity": 5, "raman_active": false, "kinetic_energy": "Sr 49%, Cu 33%, O 16%"}, {"frequency_cm-1": 145, "symmetry": "Au (∥ b)", "relative_intensity": 0, "raman_active": false, "kinetic_energy": "Cu 69%, O 18%"}, {"frequency_cm-1": 151, "symmetry": "Ag", "relative_intensity": null, "raman_active": true, "kinetic_energy": "Sr 71%, O 24%"}, {"frequency_cm-1": 155, "symmetry": "Au (∥ b)", "relative_intensity": 4, "raman_active": false, "kinetic_energy": "Sr 40%, Cu 34%, O 22%"}, {"frequency_cm-1": 159, "symmetry": "Bg", "relative_intensity": null, "raman_active": true, "kinetic_energy": "Sr 78%, O 18%"}, {"frequency_cm-1": 162, "symmetry": "Ag", "relative_intensity": null, "raman_active": true, "kinetic_energy": "Sr 46%, O 45%"}, {"frequency_cm-1": 163, "symmetry": "Au (∥ b)", "relative_intensity": 0, "raman_active": false, "kinetic_energy": "Cu 41%, O 35%, Sr 20%"}, {"frequency_cm-1": 165, "symmetry": "Bg", "relative_intensity": null, "raman_active": true, "kinetic_energy": "O 62%, Sr 34%"}, {"frequency_cm-1": 166, "symmetry": "Bu (⊥ b)", "relative_intensity": 4, "raman_active": false, "kinetic_energy": "Cu 50%, Sr 34%, O 16%"}, {"frequency_cm-1": 181, "symmetry": "Bu (⊥ b)", "relative_intensity": 1, "raman_active": false, "kinetic_energy": "Sr 41%, O 33%, Cu 24%"}, {"frequency_cm-1": 190, "symmetry": "Ag", "relative_intensity": null, "raman_active": true, "kinetic_energy": "O 64%, Sr 28%", "motion": "shifts BO₃ groups"}, {"frequency_cm-1": 200, "symmetry": "Au (∥ b)", "relative_intensity": 1, "raman_active": false, "kinetic_energy": "O 50%, Sr 32%"}, {"frequency_cm-1": 213, "symmetry": "Bg", "relative_intensity": null, "raman_active": true, "kinetic_energy": "O 74%, Sr 20%"}, {"frequency_cm-1": 214, "symmetry": "Bu (⊥ b)", "relative_intensity": 13, "raman_active": false, "kinetic_energy": "O 65%"}, {"frequency_cm-1": 231, "symmetry": "Au (∥ b)", "relative_intensity": 6, "raman_active": false, "kinetic_energy": "O 78%", "motion": "turns BO₃ groups"}, {"frequency_cm-1": 234, "symmetry": "Ag", "relative_intensity": null, "raman_active": true, "kinetic_energy": "O 92%", "motion": "turns BO₃ groups"}, {"frequency_cm-1": 252, "symmetry": "Bu (⊥ b)", "relative_intensity": 7, "raman_active": false, "kinetic_energy": "O 55%, Cu 25%"}, {"frequency_cm-1": 253, "symmetry": "Ag", "relative_intensity": null, "raman_active": true, "kinetic_energy": "O 88%", "motion": "turns BO₃ groups"}, {"frequency_cm-1": 254, "symmetry": "Bg", "relative_intensity": null, "raman_active": true, "kinetic_energy": "O 85%"}, {"frequency_cm-1": 267, "symmetry": "Au (∥ b)", "relative_intensity": 4, "raman_active": false, "kinetic_energy": "O 66%, B 17%", "motion": "shifts BO₃ groups"}, {"frequency_cm-1": 276, "symmetry": "Bu (⊥ b)", "relative_intensity": 2, "raman_active": false, "kinetic_energy": "O 76%"}, {"frequency_cm-1": 278, "symmetry": "Bu (⊥ b)", "relative_intensity": 8, "raman_active": false, "kinetic_energy": "O 59%, Cu 35%"}, {"frequency_cm-1": 293, "symmetry": "Ag", "relative_intensity": null, "raman_active": true, "kinetic_energy": "O 86%", "motion": "shifts BO₃ groups"}, {"frequency_cm-1": 295, "symmetry": "Bg", "relative_intensity": null, "raman_active": true, "kinetic_energy": "O 99%", "motion": "turns BO₃ groups"}, {"frequency_cm-1": 302, "symmetry": "Au (∥ b)", "relative_intensity": 1, "raman_active": false, "kinetic_energy": "O 94%", "motion": "turns BO₃ groups"}, {"frequency_cm-1": 339, "symmetry": "Bg", "relative_intensity": null, "raman_active": true, "kinetic_energy": "O 84%, B 16%", "motion": "shifts BO₃ groups"}, {"frequency_cm-1": 370, "symmetry": "Bu (⊥ b)", "relative_intensity": 3, "raman_active": false, "kinetic_energy": "O 67%, Cu 24%"}, {"frequency_cm-1": 381, "symmetry": "Au (∥ b)", "relative_intensity": 14, "raman_active": false, "kinetic_energy": "O 55%, Cu 35%", "motion": "stretches Cu–O"}, {"frequency_cm-1": 395, "symmetry": "Bg", "relative_intensity": null, "raman_active": true, "kinetic_energy": "O 81%, B 19%", "motion": "shifts BO₃ groups"}, {"frequency_cm-1": 419, "symmetry": "Ag", "relative_intensity": null, "raman_active": true, "kinetic_energy": "O 96%", "motion": "turns BO₃ groups"}, {"frequency_cm-1": 427, "symmetry": "Au (∥ b)", "relative_intensity": 2, "raman_active": false, "kinetic_energy": "O 64%, Cu 30%", "motion": "stretches Cu–O"}, {"frequency_cm-1": 430, "symmetry": "Bu (⊥ b)", "relative_intensity": 5, "raman_active": false, "kinetic_energy": "O 71%, Cu 22%", "motion": "turns BO₃ groups"}, {"frequency_cm-1": 576, "symmetry": "Ag", "relative_intensity": null, "raman_active": true, "kinetic_energy": "O 89%", "motion": "bends BO₃ groups"}, {"frequency_cm-1": 596, "symmetry": "Au (∥ b)", "relative_intensity": 0, "raman_active": false, "kinetic_energy": "O 87%", "motion": "bends BO₃ groups"}, {"frequency_cm-1": 603, "symmetry": "Bg", "relative_intensity": null, "raman_active": true, "kinetic_energy": "O 90%", "motion": "bends BO₃ groups"}, {"frequency_cm-1": 603, "symmetry": "Bu (⊥ b)", "relative_intensity": 2, "raman_active": false, "kinetic_energy": "O 81%, B 16%", "motion": "bends BO₃ groups"}, {"frequency_cm-1": 608, "symmetry": "Bg", "relative_intensity": null, "raman_active": true, "kinetic_energy": "O 94%", "motion": "bends BO₃ groups"}, {"frequency_cm-1": 615, "symmetry": "Ag", "relative_intensity": null, "raman_active": true, "kinetic_energy": "O 92%", "motion": "bends BO₃ groups"}, {"frequency_cm-1": 623, "symmetry": "Bu (⊥ b)", "relative_intensity": 0, "raman_active": false, "kinetic_energy": "O 89%", "motion": "bends BO₃ groups"}, {"frequency_cm-1": 626, "symmetry": "Au (∥ b)", "relative_intensity": 3, "raman_active": false, "kinetic_energy": "O 91%", "motion": "bends BO₃ groups"}, {"frequency_cm-1": 703, "symmetry": "Ag", "relative_intensity": null, "raman_active": true, "kinetic_energy": "B 76%, O 24%", "motion": "bends BO₃ groups"}, {"frequency_cm-1": 709, "symmetry": "Bu (⊥ b)", "relative_intensity": 20, "raman_active": false, "kinetic_energy": "B 70%, O 29%", "motion": "bends BO₃ groups"}, {"frequency_cm-1": 766, "symmetry": "Bg", "relative_intensity": null, "raman_active": true, "kinetic_energy": "B 74%, O 26%", "motion": "bends BO₃ groups"}, {"frequency_cm-1": 767, "symmetry": "Au (∥ b)", "relative_intensity": 0, "raman_active": false, "kinetic_energy": "B 74%, O 26%", "motion": "bends BO₃ groups"}, {"frequency_cm-1": 902, "symmetry": "Bg", "relative_intensity": null, "raman_active": true, "kinetic_energy": "O 99%", "motion": "stretches B–O symmetrically"}, {"frequency_cm-1": 919, "symmetry": "Bu (⊥ b)", "relative_intensity": 0, "raman_active": false, "kinetic_energy": "O 99%", "motion": "stretches B–O symmetrically"}, {"frequency_cm-1": 924, "symmetry": "Au (∥ b)", "relative_intensity": 0, "raman_active": false, "kinetic_energy": "O 99%", "motion": "stretches B–O symmetrically"}, {"frequency_cm-1": 926, "symmetry": "Ag", "relative_intensity": null, "raman_active": true, "kinetic_energy": "O 100%", "motion": "stretches B–O symmetrically"}, {"frequency_cm-1": 1169, "symmetry": "Ag", "relative_intensity": null, "raman_active": true, "kinetic_energy": "B 74%, O 26%", "motion": "stretches B–O antisymmetrically"}, {"frequency_cm-1": 1177, "symmetry": "Au (∥ b)", "relative_intensity": 100, "raman_active": false, "kinetic_energy": "B 76%, O 24%", "motion": "stretches B–O antisymmetrically"}, {"frequency_cm-1": 1189, "symmetry": "Bu (⊥ b)", "relative_intensity": 18, "raman_active": false, "kinetic_energy": "B 72%, O 28%", "motion": "stretches B–O antisymmetrically"}, {"frequency_cm-1": 1279, "symmetry": "Bg", "relative_intensity": null, "raman_active": true, "kinetic_energy": "B 72%, O 28%", "motion": "stretches B–O antisymmetrically"}, {"frequency_cm-1": 1293, "symmetry": "Au (∥ b)", "relative_intensity": 11, "raman_active": false, "kinetic_energy": "B 74%, O 26%", "motion": "stretches B–O antisymmetrically"}, {"frequency_cm-1": 1295, "symmetry": "Bu (⊥ b)", "relative_intensity": 86, "raman_active": false, "kinetic_energy": "B 75%, O 25%", "motion": "stretches B–O antisymmetrically"}, {"frequency_cm-1": 1320, "symmetry": "Ag", "relative_intensity": null, "raman_active": true, "kinetic_energy": "B 74%, O 26%", "motion": "stretches B–O antisymmetrically"}, {"frequency_cm-1": 1320, "symmetry": "Bg", "relative_intensity": null, "raman_active": true, "kinetic_energy": "B 72%, O 28%", "motion": "stretches B–O antisymmetrically"}]}, "structure": {"cell": {"a": 5.727, "b": 8.822, "c": 6.011, "beta": 116.65}, "sites": [["Sr", "4e", 0.3287, 0.1047, 0.6614], ["Cu", "2a", 0, 0, 0], ["B", "4e", 0.1971, 0.7481, 0.3396], ["O", "4e", 0.0353, 0.1864, 0.1853], ["O", "4e", 0.2058, 0.5941, 0.8186], ["O", "4e", 0.4116, 0.6632, 0.3846]], "relaxed_in": "r²SCAN", "starting_structure": "a measured one from the Crystallography Open Database"}, "ground_state": {"method": "r²SCAN", "program": "dft", "energy_above_hull_meV_per_atom": 0, "magnetic_order": "ferromagnetic", "kind_of_order_is_decided_in_this_method": false}, "notes_on_the_results": {"notes": ["The second strongest line, at 1295 cm⁻¹, is 86% as strong as the strongest, so a small error could make them change places.", "The Born charges, as means over directions and each element's atoms, are 2.50 for Sr, 1.70 for Cu, 2.05 for B and −1.80 for O. A line's dipole needn't follow from the mean Born charges, since their principal values run from 0.65 to 2.37 for Cu, from 0.67 to 2.97 for B and from −2.62 to −1.20 for O.", "The remaining notes are on the crystal's structure and ground state.", "The magnetic order is undecided, since the lowest states are too close to rank with confidence.", "The gap depends on the order: in r²SCAN and on the same k-points, another state, with opposed spins and no net moment, has a gap that is 0.13 eV wider.", "Without a U, the gap in r²SCAN of a compound with moments on an open d shell can be several times too narrow."]}, "run_times": {"this_property": ["r²SCAN finite-difference Γ-point phonons with their ground state (22 atoms, 60 k-points, spin-polarised): 15 min on 16 vCPUs (AMD EPYC).", "r²SCAN single point with Berry-phase polarisation, 34 runs (22 atoms, 100 k-points, spin-polarised): 52 s to 1.8 min each on 16 vCPUs (AMD EPYC), summing to 51 min.", "HSE06 single point (22 atoms, 18 k-points, spin-polarised): 30 s on 16 vCPUs (AMD EPYC).", "HSE06 DFPT permittivity and Born charges with their ground state (22 atoms, 18 k-points, spin-polarised): 12 min on 32 vCPUs (AMD EPYC).", "Together these used 24 vCPU-hours."]}}